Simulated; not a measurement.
{"material": "amorphous SiO₂/largely crystalline HfO₂ with an oxide layer of 50% Dy and 50% Ta", "family": "dipole layers between amorphous silica and largely crystalline hafnia", "design": {"dopant": "Ta", "codopant": "Dy", "share": 50}, "added_cations_1e14_per_cm2": {"Dy": 3.63, "Ta": 3.63}, "method": "Learned potentials made this structure. NEP89 quenched the two films, and PET-MAD relaxed them, and then, with every mass set to 25 u, melted the middle of the stack at 5000 K, held it at 3200 K for 4.5 ps, cooled it to 1400 K in 9 ps and then to 100 K, and relaxed it. r²SCAN in our DFT code at 500 eV (PAW, Γ point, dipole correction) then relaxed it for up to 12 steps, towards 0.12 eV/Å. Atoms tagged 0 stayed where the potentials put them, and those tagged 2 moved as one body. The undoped stacks' and crystalline oxides' values were calculated beforehand in our DFT code, with the same PAW files. A threshold shift is the vacuum step of a blank, which is the same stack with a layer of HfO₂, less this stack's. The learned potential is poor for open 4f shells, so it melted Y in place of Dy, and only the DFT relaxation tells the two apart. There Dy is trivalent, with its 4f electrons held in the core, so their levels are left out of the gap.", "check_against_measurements": "This method missed its check: for six elements, differences between mean shifts were 0.32 V off, where 0.25 was allowed and predicting no change gives 0.44. That supports a large change's direction, and not its size. The other quantities are unchecked. Measured with Dy alone, in other stacks: about −0.25 V from a 1 nm cap, of which an unknown share reached the interface (Van Elshocht et al., Journal of Vacuum Science and Technology B 27, 209, 2009).", "limits": "There is no silicon channel, gate metal or fixed charge, and the layer was put at the interface by hand. The potentials have no explicit long-range electrostatics. PET-MAD's energies favour large dipoles more than r²SCAN's do, so it probably exaggerates differences between layers. The slab's free faces can set its gap. The melt's height is fixed by an assumed volume for each oxide, which the added thickness mostly repeats.", "note": "This is one small glass. Its step scatters from glass to glass by 0.6 to 1.2 V, depending on the layer, so only the mean of many is a prediction. A state's shares are as our DFT code divides it among the atoms, and another division would give other shares.", "caution": "Some of these results are doubtful; see the notes after them.", "zero_of_the_shifts": "The blank only adds HfO₂ to HfO₂, which should shift nothing, yet its vacuum step lies 0.26 ± 0.05 V from that of the stack with no layer, for an unknown cause. So the zero of these shifts is unsure by about that much, and those from the blank were mostly more negative than the measured ones. This layer's mean shift is negative from the blank and positive from the stack with no layer, so the calculation doesn't show which way it moves a threshold.", "threshold_shift_of_all_cells_V": {"mean": -0.116, "standard_error": 0.074, "cells": 128, "mean_from_the_stack_with_no_layer": 0.149}, "r2SCAN": {"vacuum_step_hafnia_less_silica_eV": -0.824, "slab_gap_eV": 4.083, "highest_filled_state_shares": {"Si": 0.0, "O": 0.95, "Hf": 0.05, "Ta": 0.0, "Dy": 0.0}, "lowest_empty_state_shares": {"Si": 0.0, "O": 0.35, "Hf": 0.19, "Ta": 0.45, "Dy": 0.01}, "threshold_shift_V": -0.424, "largest_force_left_eV_per_angstrom": 0.322, "dopants": {"Dy": {"effective_coordination_number": 5.11, "oxygen_bond_angstrom": 2.246, "share_of_its_oxygens_on_Si": 0.38, "share_of_its_oxygens_on_Hf": 0.25}, "Ta": {"effective_coordination_number": 4.67, "oxygen_bond_angstrom": 1.923, "share_of_its_oxygens_on_Si": 0.15, "share_of_its_oxygens_on_Hf": 0.5}}, "Si_O_Si_bridges": 45, "oxygens_on_one_Si": 6, "O_O_bonds": 0}, "structure_from_the_learned_potentials": {"cell_angstrom": [10.5, 10.5, 29.0], "elements": "Si O O O O O O Si O Si O O Si O Si Si O O O O O O O Si O Si Si Si O Si O O Si O Si O O O Si Si O O O O O O Si Si O O O O O O Si Si O O O O O Si Si O O O O Si O Si O Si Hf O O Hf O O Hf Hf Hf O O Hf O O Hf O O O O O O Hf Hf O O Hf O O O O O O O O Hf O O Hf O O Hf Hf O O Hf O O O O O O Hf O Hf O O O Hf O O O Hf Hf Hf Hf O O O O O Hf Hf O O O O O O O O O O Ta Dy O Ta Dy Ta O O Dy Ta Dy O O O", "tags": "111010101010111010011001010101100011111010010110000111001101001101000001211112221112221121212212111211121112221221221211222121111212212121212222111111111111111111111111", "positions_angstrom": [[8.487, 4.609, 14.049], [5.103, 6.485, 10.313], [4.022, 1.557, 17.053], [4.388, 4.452, 5.885], [2.427, 8.931, 11.966], [7.135, 4.186, 5.818], [4.658, 5.835, 12.837], [8.097, 5.47, 6.194], [8.589, 5.207, 12.541], [2.338, 1.19, 5.63], [6.439, 1.218, 9.636], [5.652, 2.505, 7.263], [5.093, 7.892, 9.43], [7.374, 6.832, 9.537], [9.171, 4.835, 11.091], [0.326, 8.301, 8.255], [8.46, 8.432, 11.488], [5.387, 7.601, 7.863], [7.51, 8.94, 6.796], [6.756, 10.364, 12.085], [5.248, 6.893, 15.148], [2.685, 3.723, 7.598], [7.8, 0.941, 7.387], [0.688, 2.384, 10.93], [9.202, 10.196, 5.241], [5.85, 0.223, 10.787], [0.176, 9.542, 5.572], [4.108, 5.655, 11.285], [9.549, 5.746, 5.493], [3.724, 2.454, 10.862], [9.703, 6.264, 10.518], [5.148, 8.707, 5.601], [6.307, 1.23, 8.034], [0.181, 9.492, 7.186], [2.422, 8.012, 10.624], [2.672, 6.43, 11.121], [9.338, 8.37, 8.946], [3.561, 8.355, 9.536], [7.346, 5.296, 8.915], [5.132, 10.328, 5.857], [9.658, 5.234, 14.977], [1.743, 5.409, 5.657], [5.978, 4.854, 8.099], [10.362, 3.754, 11.186], [0.517, 6.892, 7.464], [3.549, 2.06, 9.298], [5.896, 6.406, 13.726], [0.481, 6.482, 5.89], [0.49, 7.967, 5.105], [2.345, 2.781, 5.172], [3.814, 0.568, 5.312], [5.779, 9.229, 10.107], [1.174, 8.325, 9.634], [0.095, 1.128, 11.719], [2.765, 4.144, 6.027], [6.256, 7.944, 6.532], [7.915, 4.351, 10.123], [6.449, 7.682, 12.911], [8.501, 5.274, 7.769], [4.63, 1.185, 11.403], [6.557, 0.323, 5.195], [7.849, 10.387, 6.125], [7.445, 8.97, 12.644], [1.726, 9.452, 14.834], [1.267, 0.123, 5.0], [0.966, 2.367, 9.316], [5.297, 0.058, 7.483], [2.272, 2.344, 8.343], [1.971, 1.234, 7.213], [5.749, 4.013, 6.709], [7.004, 6.656, 5.914], [8.734, 7.528, 10.158], [9.969, 2.217, 23.565], [4.214, 9.24, 18.296], [7.092, 3.973, 20.37], [0.586, 5.628, 19.844], [10.143, 0.254, 15.69], [3.571, 3.966, 23.991], [2.128, 7.465, 22.47], [4.719, 5.714, 23.557], [3.156, 3.96, 17.721], [9.584, 9.183, 18.107], [1.884, 7.645, 20.125], [9.967, 5.717, 23.573], [5.969, 5.715, 21.973], [6.011, 0.464, 23.939], [0.526, 2.283, 19.848], [1.756, 3.93, 20.445], [8.819, 7.468, 24.0], [4.552, 7.46, 20.171], [8.822, 0.473, 23.999], [1.89, 0.418, 20.295], [8.82, 3.965, 23.995], [4.717, 9.212, 23.563], [0.409, 9.241, 19.843], [0.718, 9.21, 21.988], [9.868, 7.463, 20.037], [8.416, 3.88, 18.556], [7.122, 7.411, 20.286], [0.762, 3.968, 23.938], [7.014, 9.077, 18.387], [7.465, 7.091, 16.631], [7.072, 2.236, 18.465], [3.246, 9.213, 22.176], [10.213, 7.682, 15.98], [9.595, 2.198, 18.245], [3.19, 7.441, 18.493], [8.498, 2.218, 22.176], [0.762, 0.467, 23.938], [7.384, 7.467, 22.466], [8.573, 3.047, 14.01], [3.57, 7.465, 23.99], [9.969, 9.216, 23.575], [5.644, 5.746, 19.887], [8.497, 9.219, 22.189], [3.243, 5.715, 22.174], [8.316, 0.516, 18.546], [0.725, 2.216, 21.982], [4.608, 3.899, 19.39], [7.107, 0.405, 20.298], [0.717, 5.72, 21.986], [3.249, 2.214, 22.181], [6.011, 3.972, 23.938], [5.801, 2.321, 19.935], [3.571, 0.463, 23.994], [5.675, 9.207, 19.866], [4.622, 9.642, 15.246], [6.944, 5.311, 14.394], [2.278, 5.576, 18.637], [7.385, 0.468, 22.471], [4.828, 6.314, 17.949], [8.496, 5.718, 22.185], [6.01, 7.461, 23.934], [8.406, 7.372, 18.579], [7.382, 3.968, 22.466], [3.082, 0.504, 18.596], [4.717, 2.215, 23.57], [9.853, 0.455, 20.032], [5.971, 2.221, 21.987], [1.591, 9.634, 18.021], [0.761, 7.467, 23.948], [5.972, 9.211, 21.981], [2.133, 3.965, 22.465], [2.134, 0.464, 22.467], [4.605, 0.656, 19.889], [2.251, 2.339, 11.582], [9.826, 3.974, 20.062], [7.595, 4.16, 16.622], [3.086, 1.412, 14.089], [2.252, 7.383, 16.587], [9.726, 5.686, 18.187], [7.094, 5.59, 18.504], [4.739, 4.269, 16.464], [4.152, 4.031, 11.019], [6.261, 5.45, 16.599], [6.634, 8.974, 16.089], [7.603, 0.32, 16.645], [0.526, 9.313, 16.344], [1.683, 0.251, 12.94], [4.438, 1.026, 15.26], [1.703, 4.493, 16.393], [7.914, 9.431, 14.116], [3.176, 7.821, 14.642], [0.743, 5.967, 15.717], [8.222, 1.129, 14.767], [1.657, 6.33, 14.205], [2.042, 2.312, 18.412], [6.025, 1.609, 14.642]]}, "structure_after_r2SCAN": {"cell_angstrom": [10.5, 10.5, 29.0], "elements": "Si O O O O O O Si O Si O O Si O Si Si O O O O O O O Si O Si Si Si O Si O O Si O Si O O O Si Si O O O O O O Si Si O O O O O O Si Si O O O O O Si Si O O O O Si O Si O Si Hf O O Hf O O Hf Hf Hf O O Hf O O Hf O O O O O O Hf Hf O O Hf O O O O O O O O Hf O O Hf O O Hf Hf O O Hf O O O O O O Hf O Hf O O O Hf O O O Hf Hf Hf Hf O O O O O Hf Hf O O O O O O O O O O Ta Dy O Ta Dy Ta O O Dy Ta Dy O O O", "tags": "111010101010111010011001010101100011111010010110000111001101001101000001211112221112221121212212111211121112221221221211222121111212212121212222111111111111111111111111", "positions_angstrom": [[8.336, 4.499, 13.851], [5.018, 6.387, 10.194], [3.879, 1.456, 16.802], [4.388, 4.452, 5.885], [2.298, 8.751, 12.047], [7.135, 4.186, 5.818], [4.454, 5.79, 12.671], [8.097, 5.47, 6.194], [8.549, 5.23, 12.411], [2.338, 1.19, 5.63], [6.454, 1.202, 9.632], [5.652, 2.505, 7.263], [5.069, 7.859, 9.429], [7.351, 6.776, 9.554], [9.175, 4.772, 11.013], [0.326, 8.301, 8.255], [8.501, 8.327, 11.438], [5.387, 7.601, 7.863], [7.51, 8.94, 6.796], [6.821, 10.31, 12.025], [5.109, 6.856, 14.867], [2.685, 3.723, 7.598], [7.8, 0.941, 7.387], [0.626, 2.3, 10.868], [9.202, 10.196, 5.241], [5.858, 0.182, 10.753], [0.176, 9.542, 5.572], [3.978, 5.551, 11.114], [9.549, 5.746, 5.493], [3.656, 2.331, 10.843], [9.735, 6.173, 10.385], [5.148, 8.707, 5.601], [6.307, 1.23, 8.034], [0.181, 9.492, 7.186], [2.366, 7.962, 10.62], [2.558, 6.333, 10.917], [9.322, 8.327, 8.903], [3.566, 8.399, 9.631], [7.344, 5.257, 8.907], [5.132, 10.328, 5.857], [9.512, 5.046, 14.801], [1.743, 5.409, 5.657], [5.978, 4.854, 8.099], [10.342, 3.686, 11.162], [0.517, 6.892, 7.464], [3.531, 1.958, 9.27], [5.757, 6.343, 13.463], [0.481, 6.482, 5.89], [0.49, 7.967, 5.105], [2.345, 2.781, 5.172], [3.814, 0.568, 5.312], [5.825, 9.176, 10.088], [1.165, 8.37, 9.621], [-0.054, 1.05, 11.578], [2.765, 4.144, 6.027], [6.256, 7.944, 6.532], [7.911, 4.265, 10.064], [6.288, 7.572, 12.568], [8.501, 5.274, 7.769], [4.622, 1.101, 11.374], [6.557, 0.323, 5.195], [7.849, 10.387, 6.125], [7.375, 8.799, 12.493], [1.697, 9.293, 14.774], [1.267, 0.123, 5.0], [0.943, 2.373, 9.266], [5.297, 0.058, 7.483], [2.272, 2.344, 8.343], [1.971, 1.234, 7.213], [5.749, 4.013, 6.709], [7.004, 6.656, 5.914], [8.754, 7.442, 10.098], [9.685, 2.028, 23.158], [3.994, 9.051, 17.889], [6.828, 3.769, 19.969], [0.378, 5.443, 19.433], [10.016, 0.1, 14.865], [3.287, 3.777, 23.584], [1.844, 7.276, 22.063], [4.435, 5.525, 23.15], [2.936, 3.697, 17.331], [9.361, 9.032, 17.608], [1.614, 7.437, 19.697], [9.683, 5.527, 23.166], [5.685, 5.526, 21.566], [5.727, 0.275, 23.532], [0.263, 2.092, 19.44], [1.503, 3.727, 20.022], [8.535, 7.278, 23.593], [4.275, 7.269, 19.797], [8.538, 0.284, 23.592], [1.63, 0.214, 19.89], [8.536, 3.776, 23.588], [4.434, 9.023, 23.156], [0.166, 9.063, 19.431], [0.434, 9.021, 21.581], [9.599, 7.337, 19.644], [8.178, 3.676, 18.155], [6.84, 7.222, 19.881], [0.478, 3.779, 23.531], [6.816, 8.946, 18.041], [7.316, 6.937, 16.29], [6.822, 2.057, 18.064], [2.962, 9.024, 21.769], [10.14, 7.535, 15.494], [9.361, 2.001, 17.837], [2.964, 7.236, 18.093], [8.214, 2.029, 21.769], [0.478, 0.277, 23.531], [7.1, 7.278, 22.059], [8.357, 2.945, 13.657], [3.287, 7.275, 23.583], [9.686, 9.027, 23.168], [5.397, 5.568, 19.496], [8.213, 9.03, 21.782], [2.959, 5.526, 21.767], [8.04, 0.357, 18.161], [0.441, 2.026, 21.575], [4.367, 3.729, 18.989], [6.827, 0.247, 19.906], [0.433, 5.53, 21.579], [2.966, 2.024, 21.774], [5.728, 3.782, 23.531], [5.534, 2.131, 19.531], [3.287, 0.274, 23.587], [5.408, 9.017, 19.481], [4.497, 9.584, 14.887], [6.771, 5.219, 14.106], [2.099, 5.357, 18.247], [7.101, 0.278, 22.064], [4.709, 6.237, 17.578], [8.212, 5.529, 21.778], [5.727, 7.272, 23.527], [8.164, 7.164, 18.21], [7.098, 3.779, 22.059], [2.835, 0.297, 18.214], [4.434, 2.026, 23.163], [9.581, 0.248, 19.618], [5.688, 2.032, 21.58], [1.357, 9.424, 17.608], [0.477, 7.278, 23.541], [5.688, 9.022, 21.574], [1.849, 3.775, 22.058], [1.85, 0.274, 22.06], [4.334, 0.454, 19.523], [2.176, 2.203, 11.52], [9.582, 3.792, 19.645], [7.398, 3.997, 16.228], [2.823, 1.332, 13.967], [2.156, 7.03, 16.184], [9.536, 5.541, 17.817], [6.896, 5.391, 18.138], [4.548, 4.14, 16.118], [4.061, 3.928, 10.926], [6.061, 5.309, 16.249], [6.405, 8.821, 15.818], [7.432, 0.203, 16.228], [0.18, 9.214, 15.952], [1.312, 0.139, 13.03], [4.285, 0.949, 14.982], [1.57, 4.224, 15.965], [7.741, 9.149, 13.999], [3.011, 7.687, 14.21], [0.69, 5.777, 15.345], [7.929, 0.983, 14.284], [1.523, 6.122, 13.79], [1.77, 2.078, 18.003], [5.79, 1.612, 14.254]]}, "notes_on_the_results": {"known_limit": "Where our DFT code holds a lanthanide's 4f shell in the core, it uses pslibrary's PAW files with an added f projector. That projector was set by agreement with VASP, so a repeat in VASP isn't wholly independent. "}, "run_times": ["melt and quench of 2 cells with the learned potential PET-MAD, 64 runs (168 atoms): 2,017 to 6,355 s each on 4 vCPUs (AMD EPYC, Intel Xeon).", "r²SCAN relaxation in our DFT code, 128 runs (168 atoms): 111 to 1,017 s each on 16 vCPUs (AMD EPYC, Intel Xeon).", "HSE06 single point in our DFT code, 4 runs (168 atoms): 610 to 1,222 s each on 16 vCPUs (AMD EPYC, Intel Xeon)."]}